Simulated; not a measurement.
{"defect": "interstitial N", "place": "0.5 Å into the 4H-SiC from interface 1, the Si face, (0001), of 4H-SiC under SiO₂", "stack": "SiO₂ on the polar faces of 4H-SiC", "series": ["an interstitial at one place by the interface (at atom O253) in a stack of SiO₂ on the polar faces of 4H-SiC, by its element"], "model": "The clean cell has 282 atoms and is 11.1 × 11.1 Å in the plane. It repeats 15 Å of 4H-SiC and 11 Å of amorphous SiO₂, with no vacuum. In the plane the 4H-SiC has r²SCAN's lattice constant (a = 3.078 Å). The film is one small, fully bonded network of about 2.2 g/cm³, which stands in for the glass. Interface 1 has 11 Si–O bonds to the film, with one C adatom on three Si. Interface 2 has eight C–Si and three C–O bonds to the film. The cell is one of 48 networks that were annealed by switching bonds under a model of springs, with eight H atoms on chosen sorts of site. The learned potential PET-MAD relaxed the lowest, and r²SCAN chose among eight for a low energy, a clean gap, a small field in the channel and a usual density. The cell was aged until 47 anneals and pushes with PET-MAD proposed nothing that r²SCAN put 0.01 eV lower. r²SCAN then relaxed its atoms and its period. A real interface has many local structures, and this is only one.", "method": "Plane-wave PAW DFT in our DFT code, with waves that fade out about a cutoff of 510 eV and end at 561, the one k-point (¼, ¼, ¼) and 0.01 eV of Gaussian smearing. The meta-GGA r²SCAN and the screened hybrid HSE06 each relaxed all the atoms, at a fixed lattice. The learned potential PET-MAD, which knows no charge, relaxed 80 starts near this site and proposed 25 forms. Rough neutral single points, and then the relaxed states' orbitals, suggested which charges could be stable with the Fermi level between about -1.6 and 4.7 eV on HSE06's scale below. No charge past ±4 was tried, nor past ±2 in a cell that differs from the clean one only by an O atom or an added H. r²SCAN relaxed the likeliest forms, and some that were built by rule, with the charge +3, +2, +1, 0, −1, −2 or −3. In each charge that it held, it also relaxed any new form among the lowest two that another learned potential found from those forms and 32 or more distortions. That search had two rounds, whose starts and forms are counted together, repeats included. The second had more and other distortions, and handed up to twice as many forms to r²SCAN. HSE06 relaxed the lowest of them and further starts, with the charge +3, +2, +1, 0, −1, −2 or −3. Each charge's lowest state was then solved again, in every functional, with a free spin and a search for lower electronic states. A charge counts only if it stays at the defect. Its periodic images are removed by this study's own solution of Komsa and Pasquarello's model, with a Gaussian charge and a fitted dipole between layers of calculated permittivity, lined up at the far atoms. As a check, HSE06 relaxed each state again in a cell of twice the area, without that search. A layer's band edges are calculated apart, in the same functional on a k-mesh, and lined up by the potential at its inner atoms. They are the bulk material's, and lack a thin layer's confinement, though a monolayer's are those of the lone sheet. A crystal's have r²SCAN's shift from spin–orbit coupling, which nothing else has, and a glass's lie in the tails of its bands. No energy has vibrations or temperature.", "known_errors": "Against 10 measured levels of dangling bonds at Si and SiC under SiO₂, HSE06 was 0.58 eV off on average (28% of the gap). That failed our check, as it did no better between like cases than predicting no change. On Si its +1/0 levels were on average 0.31 eV too low (28%), and its 0/−1 levels 0.13 eV too high (12%). On SiC those of a C adatom over a second-layer C, which may not be the measured centre, were 2.01 eV too high (62%). On the hollow site, which was tried afterwards, its +1/0 level was 0.43 eV too low (13%), and its 0/−1 level 0.92 eV too high (28%). Against 46 measured levels of main-group defects in bulk crystals, placed in the middle of such stacks' channels, HSE06 gave a value for 43, and was 0.13 eV off on average (7% of the gap). That missed our marks, but beat predicting no change between like cases. Against 24 measured levels of transition metals placed likewise, HSE06 was 0.18 eV off on average (13% of the gap). That passed our check. Against 9 measured levels in insulators, which are less surely assigned, HSE06 gave a value for 7, and was 0.54 eV off on average (8% of the insulator's calculated gap), mostly too low. That missed our marks, but beat predicting no change between like cases. Against 36 measured valence offsets at insulators, HSE06 was 0.73 eV off on average (36% of their size), mostly too low. That missed our marks, but beat predicting no change between like cases. HSE06's isotropic hyperfine couplings were a median of 22% from 9 measured ones. That missed our marks, but beat predicting no change between like cases. This stack's HSE06 barrier for holes from 4H-SiC into amorphous SiO₂, at its (0001) face, is 0.64 eV (23%) under the median of 4 laboratories' measurements, which span 1.1 eV. This stack's HSE06 barrier for electrons from the valence edge of 4H-SiC into amorphous SiO₂, at its (0001) face, is 0.72 eV (12%) under one laboratory's measurement. A 4×4 k-mesh moved r²SCAN's formation energies of seven defects by up to 0.03 eV (about 1%) in a stack on Si that is 12 Å wide, and a Si vacancy's by 0.18 eV (about 5%) in one of 11 Å. The search for forms had one round unless the method says two, and it can miss a lower one, above all in a glass. After one round, a harder search put some charge over 0.1 eV lower in r²SCAN in 18 of 70 random defects, by 0.55 eV on average (19% of those formation energies) and up to 1.3. After two, a third round did so in 8 of 50 others, by 0.47 eV on average (23% of those formation energies) and up to 1.0. A state with fewer than two unpaired electrons had our DFT code's light search for lower electronic states, and its standard one lowered none of 180 such states. In 139 defects, VASP's r²SCAN levels on the same structures differed by 0.02 eV on average (0.8% of the first layer's HSE06 gap).", "notes": ["In charge −2 it lies 1.2 Å into the amorphous SiO₂ from interface 1, the Si face, (0001), of 4H-SiC under SiO₂.", "In charge −3 it lies 1.3 Å into the amorphous SiO₂ from interface 1, the Si face, (0001), of 4H-SiC under SiO₂.", "At a level outside the gap of 4H-SiC, one of the two charges would in time give its carrier to those bands. It stays at the defect here, since this thin cell's gap is wider or its own atoms hold it."], "conventions": "Edges, levels and orbitals count from each functional's own valence edge of 4H-SiC, where that layer comes nearest to the defect. A formation energy has the Fermi level there, and exchanges atoms with N₂ molecules. Atoms keep their numbers in the clean stack. The near atoms' places count from the defect's centre, with z across the layers. Each is at its periodic image nearest that, so a bond may cross the cell's edge. An IAO charge is an atom's charge in our DFT code's intrinsic atomic orbitals. A distortion includes any shift of whole layers against each other, which so small a cell can exaggerate.", "band_edges_eV": {"HSE06": {"4H-SiC": {"valence": 0.0, "conduction": 3.13}, "amorphous SiO₂": {"valence": -2.18, "conduction": 5.29}}, "HISS": {"4H-SiC": {"valence": 0.0, "conduction": 3.67}, "amorphous SiO₂": {"valence": -2.56, "conduction": 5.99}}, "TASK": {"4H-SiC": {"valence": 0.0, "conduction": 2.96}, "amorphous SiO₂": {"valence": -2.02, "conduction": 6.48}}, "r²SCAN": {"4H-SiC": {"valence": 0.0, "conduction": 2.6}, "amorphous SiO₂": {"valence": -1.76, "conduction": 4.6}}, "G₀W₀ from HSE06, in the bulk crystal, on HSE06's scale, with no like correction to the defect's levels": {"known_error": "G₀W₀'s edges aren't shown to be better than the hybrids'. It has no vertex terms or vibrations, its gap of Si is 1.41 eV, or 26% over the 1.12 measured at room temperature, and a start from r²SCAN made seven crystals' gaps 6 to 15% narrower.", "4H-SiC": {"valence": -0.68, "conduction": 3.01}}}, "lowest held charges as the Fermi level rises through the gap of 4H-SiC": {"HSE06": ["+1", "0", "−1"], "HISS": ["+2", "+1", "0", "−1"], "TASK": ["+1", "0", "−1", "−3"], "r²SCAN": ["+1", "0", "−1"]}, "charge_transition_levels": [{"charges": "+3/+2", "eV": {"HSE06": -0.92, "HISS": -0.78, "TASK": -1.22}, "against 4H-SiC": {"under the valence edge": ["HSE06", "HISS", "TASK"]}, "in_HSE06": {"both_charges_can_be_the_lowest": true, "mass_weighted_distortion_angstrom_root_u": 3.1, "note": "The two charges differ in their bonds, so the distortion and any relaxation energy include that rebonding, which may have a barrier.", "from the edges of 4H-SiC, eV": {"over_valence": -0.92, "under_conduction": 4.05}, "from the edges of amorphous SiO₂, eV": {"over_valence": 1.26, "under_conduction": 6.21}, "at the fixed atoms of charge +3": {"vertical_level_eV": 0.61, "relaxation_energy_eV": 1.53}, "eV in a cell of twice the area": -0.94}}, {"charges": "+2/+1", "eV": {"HSE06": -0.02, "HISS": 0.1, "TASK": -0.29, "r²SCAN": -0.35}, "against 4H-SiC": {"under the valence edge": ["HSE06", "TASK", "r²SCAN"], "in the gap": ["HISS"]}, "in_HSE06": {"both_charges_can_be_the_lowest": true, "mass_weighted_distortion_angstrom_root_u": 1.3, "from the edges of 4H-SiC, eV": {"over_valence": -0.02, "under_conduction": 3.15}, "from the edges of amorphous SiO₂, eV": {"over_valence": 2.16, "under_conduction": 5.31}, "at the fixed atoms of charge +2": {"vertical_level_eV": 0.68, "relaxation_energy_eV": 0.7}, "eV in a cell of twice the area": -0.05}}, {"charges": "+1/0", "eV": {"HSE06": 0.8, "HISS": 1.12, "TASK": 0.51, "r²SCAN": 0.52}, "against 4H-SiC": {"in the gap": ["HSE06", "HISS", "TASK", "r²SCAN"]}, "in_HSE06": {"both_charges_can_be_the_lowest": true, "note": "The two charges differ in their bonds, so the distortion and any relaxation energy include that rebonding, which may have a barrier.", "from the edges of 4H-SiC, eV": {"over_valence": 0.8, "under_conduction": 2.33}, "from the edges of amorphous SiO₂, eV": {"over_valence": 2.98, "under_conduction": 4.49}, "at the fixed atoms of charge +1": {"vertical_level_eV": 1.32, "relaxation_energy_eV": 0.51}, "at the fixed atoms of charge 0": {"vertical_level_eV": -0.11, "relaxation_energy_eV": 0.91}, "eV in a cell of twice the area": 0.77}}, {"charges": "0/−1", "eV": {"HSE06": 1.56, "HISS": 1.89, "TASK": 1.22, "r²SCAN": 1.19}, "against 4H-SiC": {"in the gap": ["HSE06", "HISS", "TASK", "r²SCAN"]}, "in_HSE06": {"both_charges_can_be_the_lowest": true, "mass_weighted_distortion_angstrom_root_u": 2.1, "from the edges of 4H-SiC, eV": {"over_valence": 1.56, "under_conduction": 1.58}, "from the edges of amorphous SiO₂, eV": {"over_valence": 3.74, "under_conduction": 3.73}, "at the fixed atoms of charge 0": {"vertical_level_eV": 2.38, "relaxation_energy_eV": 0.82}, "at the fixed atoms of charge −1": {"vertical_level_eV": 0.75, "relaxation_energy_eV": 0.81}, "eV in a cell of twice the area": 1.55}}, {"charges": "−1/−2", "eV": {"HSE06": 4.71, "HISS": 5.37, "TASK": 4.01, "r²SCAN": 3.95}, "against 4H-SiC": {"over the conduction edge": ["HSE06", "HISS", "TASK", "r²SCAN"]}, "in_HSE06": {"both_charges_can_be_the_lowest": false, "mass_weighted_distortion_angstrom_root_u": 11.5, "that without the shift of the whole 4H-SiC against the rest": 10.4, "note": "The two charges differ in their bonds, so the distortion and any relaxation energy include that rebonding, which may have a barrier.", "from the edges of 4H-SiC, eV": {"over_valence": 4.71, "under_conduction": -1.58}, "from the edges of amorphous SiO₂, eV": {"over_valence": 6.89, "under_conduction": 0.58}, "eV in a cell of twice the area": 4.8}}, {"charges": "−1/−3", "eV": {"HSE06": 3.22, "HISS": 3.79, "TASK": 2.76, "r²SCAN": 2.68}, "against 4H-SiC": {"over the conduction edge": ["HSE06", "HISS", "r²SCAN"], "in the gap": ["TASK"]}, "in_HSE06": {"both_charges_can_be_the_lowest": true, "mass_weighted_distortion_angstrom_root_u": 13.3, "note": "The two charges differ in their bonds, so the distortion and any relaxation energy include that rebonding, which may have a barrier.", "from the edges of 4H-SiC, eV": {"over_valence": 3.22, "under_conduction": -0.09}, "from the edges of amorphous SiO₂, eV": {"over_valence": 5.4, "under_conduction": 2.07}, "eV in a cell of twice the area": 3.25}}, {"charges": "−2/−3", "eV": {"HSE06": 1.73, "HISS": 2.21, "TASK": 1.51, "r²SCAN": 1.41}, "against 4H-SiC": {"in the gap": ["HSE06", "HISS", "TASK", "r²SCAN"]}, "in_HSE06": {"both_charges_can_be_the_lowest": false, "mass_weighted_distortion_angstrom_root_u": 5.8, "note": "The two charges differ in their bonds, so the distortion and any relaxation energy include that rebonding, which may have a barrier.", "from the edges of 4H-SiC, eV": {"over_valence": 1.73, "under_conduction": 1.4}, "from the edges of amorphous SiO₂, eV": {"over_valence": 3.91, "under_conduction": 3.56}, "eV in a cell of twice the area": 1.7}}], "U = E(q+1) + E(q−1) − 2E(q), in eV, by q": {"+2": {"HSE06": 0.9, "HISS": 0.88, "TASK": 0.93}, "+1": {"HSE06": 0.82, "HISS": 1.01, "TASK": 0.8, "r²SCAN": 0.87}, "0": {"HSE06": 0.76, "HISS": 0.78, "TASK": 0.71, "r²SCAN": 0.67}, "−1": {"HSE06": 3.15, "HISS": 3.48, "TASK": 2.79, "r²SCAN": 2.76}, "−2": {"HSE06": -2.98, "HISS": -3.16, "TASK": -2.5, "r²SCAN": -2.54}}, "charge_states": [{"charge": "+3", "formation_energy_eV": {"HSE06": 3.34, "HISS": 2.65}, "in_HSE06": {"net_spin_moment_mu_B": 0, "atoms": [{"atom": "N283", "bonds_angstrom": {"C162": 1.169, "Si174": 1.83}, "bond_angles_degrees": [128.4], "iao_charge": -0.26}, {"atom": "C162", "bonds_angstrom": {"N283": 1.169, "Si147": 1.922}, "bond_angles_degrees": [148.5], "iao_charge": -0.03, "iao_charge_in_the_clean_stack": -1.08}, {"atom": "Si167", "bonds_angstrom": {"O238": 1.597, "C154": 1.796, "C151": 1.802}, "bond_angles_degrees": [111.6, 121.0, 121.1], "iao_charge": 1.35, "iao_charge_in_the_clean_stack": 1.26}, {"atom": "Si169", "bonds_angstrom": {"O253": 1.574, "C157": 1.803, "C164": 1.807}, "bond_angles_degrees": [116.9, 121.0, 121.1], "iao_charge": 1.39, "iao_charge_in_the_clean_stack": 1.29}, {"atom": "Si174", "bonds_angstrom": {"O241": 1.582, "N283": 1.83, "C156": 1.836, "C161": 1.853}, "bond_angles_degrees": [97.6, 99.4, 105.5, 111.9, 117.2, 120.5], "iao_charge": 1.41, "iao_charge_in_the_clean_stack": 1.29}], "new_bonds_angstrom": {"C162–N283": 1.17, "Si174–N283": 1.83}, "broken_bonds_angstrom": {"C162–Si167": 2.47, "C162–Si169": 2.45, "C162–Si174": 2.72}, "largest_move_of_a_host_atom_angstrom": {"within 5 Å": 0.51, "beyond": 0.27}, "localised_orbitals": [{"eV": 0.33, "spin": "both", "filling": 0.0, "share_on_the_near_atoms": 0.79, "largest_shares": {"C162": 0.3, "N283": 0.24, "Si169": 0.05, "Si147": 0.05}}, {"eV": 0.81, "spin": "both", "filling": 0.0, "share_on_the_near_atoms": 0.8, "largest_shares": {"C162": 0.31, "N283": 0.25}}], "included_correction_for_periodic_images_eV": 0.88, "near_atoms_angstrom": {"N283": [0.35, 0.03, -0.21], "C162": [0.61, 0.57, -1.21], "Si174": [-0.06, -1.74, 0.07], "Si167": [-1.06, 2.01, -0.11], "O238": [-1.04, 1.7, 1.45], "O241": [-0.29, -1.88, 1.62], "C156": [-1.64, -1.77, -0.87], "O253": [2.17, 1.04, 1.39], "C151": [-2.47, 1.25, -0.93], "Si172": [-2.87, -0.49, -0.28], "Si169": [2.71, 1.14, -0.09], "C161": [1.42, -2.51, -0.74], "O225": [-2.79, -0.31, 1.35], "Si147": [0.57, 0.56, -3.13], "Si219": [-2.46, 1.1, 2.1], "C131": [-1.17, 0.02, -3.39], "C154": [-0.31, 3.51, -0.76], "Si141": [-1.58, -1.73, -2.78], "C164": [3.56, -0.26, -0.87], "C157": [2.72, 2.77, -0.84]}}, "change of HSE06's formation energy in a cell of twice the area, eV": 0.02}, {"charge": "+2", "formation_energy_eV": {"HSE06": 2.42, "HISS": 1.88, "r²SCAN": 2.89}, "in_HSE06": {"net_spin_moment_mu_B": 1, "atoms": [{"atom": "N283", "bonds_angstrom": {"C162": 1.264, "Si174": 1.854, "Si167": 1.945}, "bond_angles_degrees": [100.7, 116.3, 139.3], "iao_charge": -0.44}, {"atom": "C162", "bonds_angstrom": {"N283": 1.264, "Si169": 1.927, "Si147": 1.93}, "bond_angles_degrees": [108.8, 123.1, 128.0], "iao_charge": -0.16, "iao_charge_in_the_clean_stack": -1.08}, {"atom": "Si167", "bonds_angstrom": {"O238": 1.606, "C151": 1.825, "C154": 1.849, "N283": 1.945}, "bond_angles_degrees": [95.3, 97.5, 111.6, 115.1, 115.4, 119.3], "iao_charge": 1.36, "iao_charge_in_the_clean_stack": 1.26}, {"atom": "Si174", "bonds_angstrom": {"O241": 1.593, "C156": 1.828, "N283": 1.854, "C161": 1.877}, "bond_angles_degrees": [96.4, 106.1, 108.6, 111.3, 115.6, 116.4], "iao_charge": 1.41, "iao_charge_in_the_clean_stack": 1.29}], "new_bonds_angstrom": {"C162–N283": 1.26, "Si167–N283": 1.94, "Si174–N283": 1.85}, "broken_bonds_angstrom": {"C162–Si167": 2.51, "C162–Si174": 2.67}, "largest_move_of_a_host_atom_angstrom": {"within 5 Å": 0.53, "beyond": 0.21}, "hirshfeld_spins": {"N283": 0.43, "C162": 0.16, "Si169": 0.07}, "hyperfine_couplings_MHz": [{"atom": "N283", "isotope": "N-14", "isotropic": 24.4, "principal_values": [-3.8, -2.4, 79.4]}, {"atom": "Si169", "isotope": "Si-29", "isotropic": -38.2, "principal_values": [-69.7, -22.5, -22.3]}, {"atom": "Si147", "isotope": "Si-29", "isotropic": -29.0, "principal_values": [-56.2, -15.5, -15.2]}, {"atom": "C162", "isotope": "C-13", "isotropic": -27.3, "principal_values": [-51.7, -44.7, 14.5]}], "localised_orbitals": [{"eV": 0.46, "spin": "down", "filling": 0.0, "share_on_the_near_atoms": 0.83, "largest_shares": {"N283": 0.39, "C162": 0.17, "Si169": 0.07, "Si147": 0.06}}, {"eV": 0.52, "spin": "up", "filling": 0.0, "share_on_the_near_atoms": 0.82, "largest_shares": {"C162": 0.49, "N283": 0.13}}, {"eV": 0.64, "spin": "down", "filling": 0.0, "share_on_the_near_atoms": 0.82, "largest_shares": {"C162": 0.48, "N283": 0.13}}], "included_correction_for_periodic_images_eV": 0.39, "near_atoms_angstrom": {"N283": [0.09, 0.24, -0.24], "C162": [0.93, 0.6, -1.11], "Si174": [-0.09, -1.59, 0.02], "Si167": [-0.98, 1.86, -0.08], "O241": [-0.29, -1.79, 1.59], "C156": [-1.66, -1.78, -0.88], "O238": [-1.12, 1.78, 1.52], "O253": [2.15, 1.04, 1.33], "Si169": [2.56, 1.12, -0.21], "C161": [1.4, -2.44, -0.74], "C151": [-2.48, 1.25, -0.91], "Si172": [-2.89, -0.49, -0.29], "Si147": [0.59, 0.53, -3.01], "O225": [-2.79, -0.3, 1.35], "Si219": [-2.51, 1.12, 2.11], "C154": [-0.31, 3.45, -0.73], "C131": [-1.15, 0.01, -3.38], "Si141": [-1.58, -1.73, -2.78]}}, "change of HSE06's formation energy in a cell of twice the area, eV": 0.0, "higher_forms_without_the_electronic_search": {"r²SCAN": [{"eV_higher": 0.34, "net_spin_moment_mu_B": 1, "new_bonds_angstrom": {"C161–N283": 1.29, "Si174–N283": 1.88, "Si177–N283": 1.83}, "broken_bonds_angstrom": {"C161–Si174": 2.56, "C161–Si177": 2.53}}]}}, {"charge": "+1", "formation_energy_eV": {"HSE06": 2.4, "HISS": 1.98, "r²SCAN": 2.54}, "in_HSE06": {"net_spin_moment_mu_B": 2, "atoms": [{"atom": "N283", "bonds_angstrom": {"C162": 1.335, "Si174": 1.791, "Si167": 1.816}, "bond_angles_degrees": [97.8, 112.4, 143.9], "iao_charge": -0.52}, {"atom": "C162", "bonds_angstrom": {"N283": 1.335, "Si147": 1.857, "Si169": 1.88}, "bond_angles_degrees": [107.2, 125.4, 127.0], "iao_charge": -0.48, "iao_charge_in_the_clean_stack": -1.08}, {"atom": "Si167", "bonds_angstrom": {"O238": 1.622, "N283": 1.816, "C151": 1.848, "C154": 1.882}, "bond_angles_degrees": [99.4, 99.6, 110.2, 111.1, 111.7, 123.6], "iao_charge": 1.38, "iao_charge_in_the_clean_stack": 1.26}, {"atom": "Si174", "bonds_angstrom": {"O241": 1.604, "N283": 1.791, "C156": 1.84, "C161": 1.898}, "bond_angles_degrees": [98.0, 107.2, 109.9, 112.7, 113.4, 114.3], "iao_charge": 1.4, "iao_charge_in_the_clean_stack": 1.29}], "new_bonds_angstrom": {"C162–N283": 1.34, "Si167–N283": 1.82, "Si174–N283": 1.79}, "broken_bonds_angstrom": {"C162–Si167": 2.4, "C162–Si174": 2.61}, "largest_move_of_a_host_atom_angstrom": {"within 5 Å": 0.48, "beyond": 0.25}, "hirshfeld_spins": {"C162": 0.67, "N283": 0.55, "Si169": 0.12, "Si147": 0.11}, "hyperfine_couplings_MHz": [{"atom": "C162", "isotope": "C-13", "isotropic": 22.6, "principal_values": [-20.4, 9.0, 79.3]}, {"atom": "Si174", "isotope": "Si-29", "isotropic": -40.9, "principal_values": [-47.5, -37.9, -37.4]}, {"atom": "N283", "isotope": "N-14", "isotropic": 12.5, "principal_values": [-3.9, 3.9, 37.5]}, {"atom": "Si169", "isotope": "Si-29", "isotropic": -17.4, "principal_values": [-34.1, -9.3, -8.9]}], "localised_orbitals": [{"eV": 1.03, "spin": "down", "filling": 0.0, "share_on_the_near_atoms": 0.82, "largest_shares": {"N283": 0.4, "C162": 0.16, "Si169": 0.07, "Si147": 0.06}}, {"eV": 2.21, "spin": "down", "filling": 0.0, "share_on_the_near_atoms": 0.78, "largest_shares": {"C162": 0.46, "N283": 0.09}}], "included_correction_for_periodic_images_eV": 0.1, "near_atoms_angstrom": {"N283": [0.02, 0.26, -0.14], "Si174": [-0.08, -1.52, 0.04], "C162": [0.88, 0.63, -1.1], "Si167": [-0.93, 1.8, -0.05], "O241": [-0.3, -1.83, 1.59], "C156": [-1.66, -1.77, -0.88], "O238": [-1.17, 1.87, 1.55], "O253": [2.15, 1.04, 1.32], "Si169": [2.49, 1.1, -0.26], "C161": [1.39, -2.42, -0.74], "C151": [-2.48, 1.26, -0.91], "Si172": [-2.88, -0.48, -0.29], "Si147": [0.6, 0.53, -2.93], "O225": [-2.77, -0.28, 1.35], "Si219": [-2.53, 1.15, 2.11], "C154": [-0.31, 3.45, -0.72], "C131": [-1.14, 0.01, -3.38], "Si141": [-1.58, -1.72, -2.77]}}, "change of HSE06's formation energy in a cell of twice the area, eV": -0.03, "higher_forms_without_the_electronic_search": {"HSE06": [{"eV_higher": 0.01, "net_spin_moment_mu_B": 0, "new_bonds_angstrom": {"C162–N283": 1.34, "Si167–N283": 1.81, "Si174–N283": 1.77}, "broken_bonds_angstrom": {"C162–Si167": 2.45, "C162–Si174": 2.6}}], "r²SCAN": [{"eV_higher": 0.11, "net_spin_moment_mu_B": 0, "new_bonds_angstrom": {"C162–N283": 1.35, "Si167–N283": 1.8, "Si174–N283": 1.76}, "broken_bonds_angstrom": {"C162–Si167": 2.45, "C162–Si174": 2.6}}, {"eV_higher": 0.29, "net_spin_moment_mu_B": 2, "new_bonds_angstrom": {"C161–N283": 1.35, "Si174–N283": 1.8, "Si177–N283": 1.78}, "broken_bonds_angstrom": {"C161–Si174": 2.48, "C161–Si177": 2.47}}, {"eV_higher": 0.36, "net_spin_moment_mu_B": 0, "new_bonds_angstrom": {"C161–N283": 1.35, "Si174–N283": 1.79, "Si177–N283": 1.76}, "broken_bonds_angstrom": {"C161–Si174": 2.52, "C161–Si177": 2.48}}, {"eV_higher": 0.91, "net_spin_moment_mu_B": 0, "new_bonds_angstrom": {"C161–N283": 1.31, "Si177–N283": 1.67}, "broken_bonds_angstrom": {"C161–Si177": 2.72}}, {"eV_higher": 1.94, "net_spin_moment_mu_B": 0, "new_bonds_angstrom": {"Si174–N283": 1.83, "O241–N283": 1.27}, "broken_bonds_angstrom": {"Si174–O241": 2.48}}, {"eV_higher": 2.51, "net_spin_moment_mu_B": 0, "new_bonds_angstrom": {"Si177–N283": 1.79, "O222–N283": 1.26}, "broken_bonds_angstrom": {"Si177–O222": 2.73}}, {"eV_higher": 2.68, "net_spin_moment_mu_B": 0, "new_bonds_angstrom": {"Si169–N283": 1.88, "Si215–N283": 1.82, "O253–N283": 1.24}, "broken_bonds_angstrom": {"Si169–O253": 2.59, "Si215–O253": 2.36}}]}}, {"charge": "0", "formation_energy_eV": {"HSE06": 3.21, "HISS": 3.09, "r²SCAN": 3.06}, "in_HSE06": {"net_spin_moment_mu_B": 1, "atoms": [{"atom": "N283", "bonds_angstrom": {"C162": 1.398, "Si174": 1.678, "Si167": 1.977}, "bond_angles_degrees": [64.2, 127.6, 154.8], "iao_charge": -0.57}, {"atom": "C162", "bonds_angstrom": {"N283": 1.398, "Si167": 1.858, "Si147": 1.872, "Si169": 1.878}, "bond_angles_degrees": [73.2, 104.7, 113.9, 116.6, 117.6, 125.0], "iao_charge": -0.73, "iao_charge_in_the_clean_stack": -1.08}, {"atom": "Si174", "bonds_angstrom": {"O241": 1.609, "N283": 1.678, "C156": 1.861, "C161": 1.873}, "bond_angles_degrees": [95.2, 105.7, 108.9, 114.0, 114.7, 116.2], "iao_charge": 1.4, "iao_charge_in_the_clean_stack": 1.29}], "new_bonds_angstrom": {"C162–N283": 1.4, "Si167–N283": 1.98, "Si174–N283": 1.68}, "broken_bonds_angstrom": {"C162–Si174": 2.76}, "largest_move_of_a_host_atom_angstrom": {"within 5 Å": 0.54, "beyond": 0.37}, "hirshfeld_spins": {"N283": 0.53, "C162": 0.11}, "hyperfine_couplings_MHz": [{"atom": "Si169", "isotope": "Si-29", "isotropic": -83.2, "principal_values": [-107.8, -71.1, -70.7]}, {"atom": "N283", "isotope": "N-14", "isotropic": 30.5, "principal_values": [-2.6, -1.8, 96.0]}, {"atom": "Si147", "isotope": "Si-29", "isotropic": -68.4, "principal_values": [-89.2, -58.2, -57.7]}, {"atom": "C156", "isotope": "C-13", "isotropic": 29.3, "principal_values": [22.3, 22.5, 43.0]}], "localised_orbitals": [{"eV": -0.24, "spin": "up", "filling": 1.0, "share_on_the_near_atoms": 0.55, "largest_shares": {"N283": 0.2, "C162": 0.12, "C156": 0.07, "C157": 0.05}}, {"eV": 0.15, "spin": "down", "filling": 1.0, "share_on_the_near_atoms": 0.69, "largest_shares": {"C162": 0.24, "N283": 0.22, "C154": 0.1, "Si167": 0.07}}, {"eV": 2.16, "spin": "down", "filling": 0.0, "share_on_the_near_atoms": 0.86, "largest_shares": {"N283": 0.48, "C162": 0.11}}], "included_correction_for_periodic_images_eV": 0.0, "near_atoms_angstrom": {"N283": [0.0, 0.0, 0.0], "C162": [0.63, 0.81, -0.95], "Si174": [-0.06, -1.68, 0.03], "Si167": [-0.76, 1.81, -0.21], "O238": [-1.04, 1.9, 1.42], "Si169": [2.35, 1.09, -0.27], "C156": [-1.67, -1.81, -0.89], "O241": [-0.31, -2.07, 1.57], "O253": [2.15, 1.02, 1.33], "Si172": [-2.83, -0.46, -0.3], "C151": [-2.42, 1.27, -0.93], "Si147": [0.57, 0.54, -2.8], "C161": [1.42, -2.51, -0.76], "O225": [-2.72, -0.26, 1.33], "Si219": [-2.37, 1.18, 2.02], "C131": [-1.15, 0.01, -3.38], "Si141": [-1.59, -1.72, -2.76]}}, "change of HSE06's formation energy in a cell of twice the area, eV": -0.07, "higher_forms_without_the_electronic_search": {"r²SCAN": [{"eV_higher": 0.03, "net_spin_moment_mu_B": 1, "new_bonds_angstrom": {"C162–N283": 1.41, "Si174–N283": 1.67}, "broken_bonds_angstrom": {"C162–Si174": 2.74}}, {"eV_higher": 0.1, "net_spin_moment_mu_B": 1, "new_bonds_angstrom": {"C161–N283": 1.43, "Si174–N283": 1.73, "Si177–N283": 1.71}, "broken_bonds_angstrom": {"C161–Si174": 2.46, "C161–Si177": 2.41}}, {"eV_higher": 0.13, "net_spin_moment_mu_B": 1, "new_bonds_angstrom": {"C162–N283": 1.42, "Si169–N283": 1.74, "Si174–N283": 1.72}, "broken_bonds_angstrom": {"C162–Si169": 2.37, "C162–Si174": 2.54}}, {"eV_higher": 0.3, "net_spin_moment_mu_B": 1, "new_bonds_angstrom": {"C161–N283": 1.42, "Si174–N283": 1.9, "Si177–N283": 1.68}, "broken_bonds_angstrom": {"C161–Si177": 2.67}}, {"eV_higher": 0.89, "net_spin_moment_mu_B": 1, "new_bonds_angstrom": {"Si220–N283": 1.75, "O241–N283": 1.37}, "broken_bonds_angstrom": {"Si220–O241": 2.59}}, {"eV_higher": 1.06, "net_spin_moment_mu_B": 1, "new_bonds_angstrom": {"Si169–N283": 1.75, "Si175–O253": 1.7, "Si215–N283": 1.73, "O253–N283": 1.5}, "broken_bonds_angstrom": {"Si169–O253": 2.62, "Si175–C181": 3.25, "Si215–O253": 2.61}}, {"eV_higher": 1.49, "net_spin_moment_mu_B": 1, "new_bonds_angstrom": {"Si177–N283": 1.74, "O222–N283": 1.35}, "broken_bonds_angstrom": {"Si177–O222": 2.72}}, {"eV_higher": 1.52, "net_spin_moment_mu_B": 1, "new_bonds_angstrom": {"Si169–N283": 1.78, "Si215–N283": 1.76, "O253–N283": 1.32}, "broken_bonds_angstrom": {"Si169–O253": 2.47, "Si215–O253": 2.45}}]}}, {"charge": "−1", "formation_energy_eV": {"HSE06": 4.77, "HISS": 4.99, "r²SCAN": 4.25}, "in_HSE06": {"net_spin_moment_mu_B": 0, "atoms": [{"atom": "N283", "bonds_angstrom": {"C162": 1.492, "Si174": 1.647, "Si167": 1.788}, "bond_angles_degrees": [69.2, 115.9, 146.6], "iao_charge": -0.9}, {"atom": "C162", "bonds_angstrom": {"N283": 1.492, "Si147": 1.812, "Si169": 1.816, "Si167": 1.878}, "bond_angles_degrees": [62.9, 101.2, 115.3, 116.9, 118.0, 131.2], "iao_charge": -0.82, "iao_charge_in_the_clean_stack": -1.08}, {"atom": "Si174", "bonds_angstrom": {"O241": 1.628, "N283": 1.647, "C156": 1.863, "C161": 1.917}, "bond_angles_degrees": [104.8, 105.4, 107.0, 110.3, 112.3, 116.2], "iao_charge": 1.41, "iao_charge_in_the_clean_stack": 1.29}], "new_bonds_angstrom": {"C162–N283": 1.49, "Si167–N283": 1.79, "Si174–N283": 1.65}, "broken_bonds_angstrom": {"C162–Si174": 2.66}, "largest_move_of_a_host_atom_angstrom": {"within 5 Å": 0.58, "beyond": 0.38}, "localised_orbitals": [{"eV": 0.95, "spin": "both", "filling": 1.0, "share_on_the_near_atoms": 0.8, "largest_shares": {"C162": 0.3, "N283": 0.17, "C154": 0.09, "Si167": 0.06}}, {"eV": 1.06, "spin": "both", "filling": 1.0, "share_on_the_near_atoms": 0.84, "largest_shares": {"N283": 0.42, "C162": 0.14}}], "included_correction_for_periodic_images_eV": 0.12, "near_atoms_angstrom": {"N283": [0.05, 0.1, 0.16], "C162": [0.7, 0.79, -0.99], "Si174": [-0.09, -1.54, 0.04], "Si167": [-0.71, 1.69, -0.15], "Si169": [2.35, 1.12, -0.31], "C156": [-1.68, -1.82, -0.9], "O241": [-0.37, -2.11, 1.54], "O238": [-1.13, 1.98, 1.46], "O253": [2.26, 1.12, 1.31], "C151": [-2.41, 1.25, -0.93], "Si172": [-2.82, -0.46, -0.3], "Si147": [0.56, 0.52, -2.78], "C161": [1.4, -2.46, -0.76], "O225": [-2.72, -0.26, 1.34], "Si219": [-2.42, 1.19, 2.03], "C131": [-1.15, 0.0, -3.39], "Si141": [-1.59, -1.73, -2.76]}}, "change of HSE06's formation energy in a cell of twice the area, eV": -0.08, "higher_forms_without_the_electronic_search": {"r²SCAN": [{"eV_higher": 0.17, "net_spin_moment_mu_B": 0, "new_bonds_angstrom": {"C162–N283": 1.52, "Si169–N283": 1.82, "Si174–N283": 1.65}, "broken_bonds_angstrom": {"C162–Si174": 2.64}}, {"eV_higher": 0.31, "net_spin_moment_mu_B": 0, "new_bonds_angstrom": {"C161–N283": 1.52, "Si174–N283": 1.77, "Si177–N283": 1.64}, "broken_bonds_angstrom": {"C161–Si177": 2.58}}, {"eV_higher": 0.39, "net_spin_moment_mu_B": 0, "new_bonds_angstrom": {"C161–N283": 1.52, "Si174–N283": 1.66, "Si177–N283": 1.78}, "broken_bonds_angstrom": {"C161–Si174": 2.64}}, {"eV_higher": 1.3, "net_spin_moment_mu_B": 0, "new_bonds_angstrom": {"Si169–N283": 1.71, "Si174–O253": 1.79, "Si215–N283": 1.69, "O253–N283": 1.46}, "broken_bonds_angstrom": {"Si169–O253": 2.54, "Si215–O253": 2.51}}, {"eV_higher": 1.46, "net_spin_moment_mu_B": 0, "new_bonds_angstrom": {"Si174–N283": 1.82, "Si220–N283": 1.67, "O241–N283": 1.55}, "broken_bonds_angstrom": {"Si220–O241": 2.56}}, {"eV_higher": 1.49, "net_spin_moment_mu_B": 0, "new_bonds_angstrom": {"Si169–N283": 1.72, "Si175–O253": 1.8, "Si215–N283": 1.7, "O253–N283": 1.48}, "broken_bonds_angstrom": {"Si169–O253": 2.47, "Si215–O253": 2.57}}, {"eV_higher": 1.76, "net_spin_moment_mu_B": 0, "new_bonds_angstrom": {"Si174–N283": 1.68, "O241–N283": 1.54}, "broken_bonds_angstrom": {"Si174–O241": 2.27}}, {"eV_higher": 2.26, "net_spin_moment_mu_B": 0, "new_bonds_angstrom": {"Si177–N283": 1.65, "O222–N283": 1.44}, "broken_bonds_angstrom": {"Si177–O222": 2.74}}, {"eV_higher": 2.52, "net_spin_moment_mu_B": 2, "new_bonds_angstrom": {"Si174–N283": 1.81}}]}}, {"charge": "−2", "formation_energy_eV": {"HSE06": 9.48, "HISS": 10.36, "r²SCAN": 8.2}, "in_HSE06": {"net_spin_moment_mu_B": 1, "atoms": [{"atom": "N283", "bonds_angstrom": {"Si219": 1.726, "Si174": 1.762}, "bond_angles_degrees": [119.2], "iao_charge": -0.83}, {"atom": "Si219", "bonds_angstrom": {"O267": 1.628, "O238": 1.629, "O225": 1.642, "N283": 1.726}, "bond_angles_degrees": [96.2, 108.0, 109.6, 112.2, 114.2, 116.1], "iao_charge": 1.71, "iao_charge_in_the_clean_stack": 1.8}, {"atom": "O279", "bonds_angstrom": {"Si166": 1.556}, "iao_charge": -0.97, "iao_charge_in_the_clean_stack": -0.89}], "new_bonds_angstrom": {"Si174–N283": 1.76, "Si219–N283": 1.73}, "broken_bonds_angstrom": {"Si219–O279": 3.21}, "largest_move_of_a_host_atom_angstrom": {"within 5 Å": 1.14, "beyond": 0.48}, "hirshfeld_spins": {"N283": 0.67, "O241": 0.14}, "hyperfine_couplings_MHz": [{"atom": "N283", "isotope": "N-14", "isotropic": 27.0, "principal_values": [-12.2, -11.5, 104.8]}, {"atom": "O241", "isotope": "O-17", "isotropic": -36.7, "principal_values": [-89.7, -10.3, -10.2]}, {"atom": "Si219", "isotope": "Si-29", "isotropic": 32.5, "principal_values": [30.4, 33.2, 33.9]}, {"atom": "Si174", "isotope": "Si-29", "isotropic": 30.9, "principal_values": [29.8, 31.2, 31.7]}], "localised_orbitals": [{"eV": 4.08, "spin": "down", "filling": 0.0, "share_on_the_near_atoms": 0.9, "largest_shares": {"N283": 0.59, "O241": 0.12}}], "included_correction_for_periodic_images_eV": 0.51, "near_atoms_angstrom": {"C162": [0.5, 0.53, -0.83], "Si174": [0.0, -1.26, 0.1], "N283": [-0.06, -0.43, 1.65], "Si167": [-0.8, 1.79, -0.27], "Si169": [2.21, 1.03, -0.28], "C156": [-1.65, -1.69, -0.83], "O238": [-1.03, 1.86, 1.36], "Si219": [-1.48, 0.46, 2.08], "Si147": [0.5, 0.52, -2.7], "O253": [2.25, 1.05, 1.34], "C161": [1.39, -2.43, -0.69], "Si172": [-2.89, -0.41, -0.27], "O241": [-0.44, -2.58, 1.35], "C151": [-2.5, 1.3, -0.91], "O225": [-2.77, -0.27, 1.37], "Si141": [-1.62, -1.68, -2.7], "C131": [-1.2, 0.03, -3.38], "O267": [-1.76, 0.65, 3.67], "Si166": [-3.79, 2.51, -0.13], "O279": [-3.85, 2.52, 1.42]}}, "change of HSE06's formation energy in a cell of twice the area, eV": 0.01, "higher_forms_without_the_electronic_search": {"HSE06": [{"eV_higher": 0.1, "net_spin_moment_mu_B": 1, "new_bonds_angstrom": {"Si171–O241": 2.0, "Si173–O241": 1.84, "Si174–N283": 1.7, "Si220–N283": 1.76}, "broken_bonds_angstrom": {"Si174–O241": 2.31}}], "r²SCAN": [{"eV_higher": 0.16, "net_spin_moment_mu_B": 1, "new_bonds_angstrom": {"Si171–O241": 2.0, "Si173–O241": 1.84, "Si174–N283": 1.7, "Si220–N283": 1.76}, "broken_bonds_angstrom": {"Si174–O241": 2.36}}]}}, {"charge": "−3", "formation_energy_eV": {"HSE06": 11.21, "HISS": 12.58, "r²SCAN": 9.61}, "in_HSE06": {"net_spin_moment_mu_B": 0, "atoms": [{"atom": "N283", "bonds_angstrom": {"Si219": 1.697, "Si220": 1.795, "Si174": 1.809}, "bond_angles_degrees": [104.1, 120.9, 121.2], "iao_charge": -1.12}, {"atom": "Si219", "bonds_angstrom": {"O238": 1.63, "O267": 1.632, "O225": 1.653, "N283": 1.697}, "bond_angles_degrees": [103.2, 106.6, 110.1, 110.9, 111.1, 114.7], "iao_charge": 1.71, "iao_charge_in_the_clean_stack": 1.8}, {"atom": "O279", "bonds_angstrom": {"Si166": 1.557}, "iao_charge": -0.96, "iao_charge_in_the_clean_stack": -0.89}], "new_bonds_angstrom": {"Si173–O241": 1.81, "Si174–N283": 1.81, "Si219–N283": 1.7, "Si220–N283": 1.8}, "broken_bonds_angstrom": {"Si219–O279": 3.28}, "largest_move_of_a_host_atom_angstrom": {"within 5 Å": 1.44, "beyond": 0.39}, "localised_orbitals": [{"eV": 0.96, "spin": "both", "filling": 1.0, "share_on_the_near_atoms": 0.54, "largest_shares": {"N283": 0.21, "C162": 0.1, "C156": 0.08, "Si174": 0.03}}], "included_correction_for_periodic_images_eV": 1.16, "near_atoms_angstrom": {"C162": [0.48, 0.5, -0.79], "Si174": [-0.01, -1.37, 0.1], "Si167": [-0.81, 1.75, -0.24], "N283": [-0.39, -0.87, 1.79], "O238": [-1.0, 1.7, 1.38], "Si169": [2.19, 1.02, -0.25], "C156": [-1.67, -1.7, -0.84], "Si219": [-1.54, 0.34, 2.11], "Si147": [0.49, 0.5, -2.67], "O253": [2.19, 1.01, 1.37], "C161": [1.44, -2.4, -0.8], "Si172": [-2.92, -0.41, -0.28], "C151": [-2.51, 1.3, -0.91], "O241": [-0.04, -2.95, 1.01], "O225": [-2.9, -0.23, 1.35], "Si141": [-1.62, -1.7, -2.7], "C131": [-1.2, 0.03, -3.37], "Si220": [-0.39, -2.41, 2.72], "O267": [-1.82, 0.62, 3.69], "Si166": [-3.79, 2.52, -0.13], "O279": [-3.85, 2.57, 1.43]}}, "change of HSE06's formation energy in a cell of twice the area, eV": -0.02, "higher_forms_without_the_electronic_search": {"r²SCAN": [{"eV_higher": 1.37, "net_spin_moment_mu_B": 0, "new_bonds_angstrom": {"Si171–O241": 1.86, "Si173–O241": 1.74, "Si174–N283": 1.66, "Si220–N283": 1.7}, "broken_bonds_angstrom": {"Si174–O241": 2.54}}]}}], "charges_tried_and_not_held": {"r²SCAN": {"+3": "a hole lay in the stack's own filled states, wholly or in part"}}, "agreement_of_the_functionals": {"formation_energies_of_one_sign": "7 of 7"}, "run_times": ["r²SCAN relaxation in our DFT code (282 atoms): 48 s on 16 vCPUs (AMD EPYC).", "search of the defect's forms with the learned potential PET-MAD, 2 runs (283 atoms): 627 to 779 s each on 16 vCPUs (AMD EPYC).", "r²SCAN single point with a search for lower states in our DFT code (282 atoms): 100 s on 16 vCPUs (AMD EPYC).", "r²SCAN rough single points on the proposed forms in our DFT code, 7 runs (283 atoms): 28 to 131 s each on 16 vCPUs (AMD EPYC 9755, Intel Xeon 6975P-C).", "r²SCAN relaxation in our DFT code, 63 runs (282 to 283 atoms): 10 to 40 s each on one H100.", "relaxations with a learned potential, and not DFT, 10 runs (283 atoms): 9 to 23 s each on one shared H100.", "r²SCAN single point with a search for lower states in our DFT code, 6 runs (283 atoms): 11 to 33 s each on one H100.", "HSE06 relaxation in our DFT code (282 atoms): 221 s on 16 vCPUs (AMD EPYC).", "HSE06 single point with a search for lower states in our DFT code (282 atoms): 29 s on one H200.", "HSE06 relaxation in our DFT code, 17 runs (283 to 565 atoms): 15 to 91 s each on one H100.", "HSE06 single point with a search for lower states in our DFT code, 13 runs (283 atoms): 30 to 119 s each on one H100.", "HISS single point with a search for lower states in our DFT code, 7 runs (283 atoms): 48 to 164 s each on one H100.", "HISS single point with a search for lower states in our DFT code (282 atoms): 53 s on one H200.", "TASK single point with a search for lower states in our DFT code, 7 runs (283 atoms): 11 to 29 s each on one H100.", "TASK single point with a search for lower states in our DFT code (282 atoms): 84 s on 16 vCPUs (AMD EPYC).", "HSE06 relaxation in our DFT code (564 atoms): 32 s on one H200."]}